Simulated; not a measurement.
{"case": "Zn in place of Ga at the interface of Pt(001) on GaN(0001)", "method": "The results below are calculated by density functional theory, and not measured. Each follows the name of its functional. The learned potential PET-MAD relaxed 102 starting structures. From its lowest and displacements of the best, r²SCAN in our DFT code (PAW, 500 eV, Gaussian smearing of 0.1 eV) relaxed 19 to 0.02 eV/Å on a shifted 4×2 k-mesh, and gave the listed sites' values on 7×4. The slab has a dipole correction. Its two ends are held, at the distance that PET-MAD's relaxation or else the clean cell gave, unless r²SCAN's stress across it was over 0.3 GPa and so reset that. HSE06, also in our DFT code, ran on the whole cell at r²SCAN's structures. Its value is its difference from r²SCAN on 2×2, added to r²SCAN's. Taking that on 2×2 with another shift instead moves the energies and shifts that are given by up to 0.01 eV. For 4 of HSE06's sites our DFT code warned that a state with a gap or unpaired electrons might lie lower, which wasn't pursued. Band edges are the bulk crystal's in the same functional, placed in the cell by the potential at its atoms. For the lower density, only each region's lowest site, and any undistorted rival of a distorted one, were relaxed again by r²SCAN in a wider cell, with spin where they had it and values on 3×3. The meshes leave a change of under about 0.03 eV between the densities unresolved. A site has spin only where a moment is given. Nothing has spin–orbit coupling.", "check_against_measurements": "Too few measurements were found to check this method on compounds: r²SCAN missed 5 measured shifts of the barrier, all but one by hydrogen at an unknown density, by 0.06 eV (root mean square), against 0.14 eV for guessing no change. At contacts on Si and Ge the same method failed its checks of both segregation energies and shifts. No measurement tested a segregation or partition energy at a contact on a compound, which site is lowest, the barriers themselves, or any value in HSE06 or at the lower density.", "numerical_checks": "In 24 cases at contacts, r²SCAN single points in VASP came within 0.08 eV of our DFT code's for one segregation energy each and any shift, and a finer k-mesh moved those by up to 0.04 eV. A longer search found no lower site for that energy but for a form of Se in Si that only a dense sheet can take. A slab thinner by a fifth moved four dopants' energies at one contact by up to 0.07 eV from the semiconductor's interior and 0.13 eV from the metal's.", "limits": "This is one ordered interface at 0 K, with one dopant atom in each cell. It has no steps, dislocations, vacancies, clusters or second phases, which can dominate a real sample, and nothing tests whether so much of the dopant would dissolve.", "interface": "Calculated figures here are r²SCAN's, unless another method is named. Pt (fcc, space group Fm-3m, with a = 3.94 Å before straining) is laid with its (001) face on GaN(0001), and its [1 1 0] direction along the semiconductor's [−2 1 1 0]. The semiconductor has r²SCAN's own lattice, and the contact is strained to fit it, by +1.7% along that direction and −1.1% across it, with a shear strain of 3.1%. This orientation was picked because it fits a small cell, and needn't be the one in which a real film grows. The GaN ends in a plane of 8 Ga. The next plane has 9 Pt, and the one over it 9 Pt. The bonds from the semiconductor to the contact, up to 1.2 times the sum of the covalent radii, are 12 Ga–Pt of 2.46 to 3.04 Å. The slab has 24 Å of the semiconductor under 14 Å of the contact. The contact's far face is held on the strained crystal's sites, and is bare. The clean slab is calculated without spin, though r²SCAN would give the contact moments of up to 0.3 μB an atom, which the real metal lacks. Hydrogen closes 6 of the 8 bonds of the semiconductor's far face, and lone pairs fill the rest. A thick or doped crystal would screen the semiconductor's polarisation, but this slab doesn't, so an electron's energy falls by 0.035 eV for each Å of depth. The learned potential PET-MAD searched over where the contact begins and how the two lie, with single atoms of Pt added or removed, and r²SCAN relaxed 4 of its lowest structures. The lowest of those was taken. Short anneals with that potential then found no lower arrangement of the same atoms. The search may have missed a lower structure, and kept only abrupt ones, so any mixing or further reaction of the two crystals is left out. The structure wasn't compared with a measured one.", "definitions": "The segregation energy is that of the cell with Zn on the lowest site found at the interface, less that with it on the lowest found in one side's interior, both in place of Ga. It is negative where the dopant prefers the interface, which reaches from about 4.0 Å under the boundary to 4.1 Å over it. The boundary is the height at which GaN, below, meets Pt. The energies in sites count from that lowest site at the interface. Every cell is neutral and has one dopant, so in an interior too the dopants form a sheet. Its carriers can pass to the other side, 1 to 2 nm away, so that reference isn't a bulk crystal's at a set Fermi level. The shift is the doped cell's barrier for electrons less the clean cell's, from the electrostatic potential at the deep atoms of each side, so that it includes any band bending in the first 1 to 2 nm. The barrier for holes changes by as much the other way. A barrier lies between the Fermi level and a band edge of bulk GaN, and is negative where the Fermi level is in that band. It wasn't tried in place of N or Pt or as an interstitial, where it may lie lower.", "warnings": ["HSE06 had a coarse k-mesh here, on which other contacts' shifts were up to about 0.1 eV off.", "Inside GaN the dopant trades some charge with Pt, which lowers that reference by an amount that depends on its depth and density.", "Some of these results are doubtful; see the notes after them."], "dopant_density_in_1e14_per_cm2": 1.42, "segregation_energy_eV": {"from the interior of GaN": {"r2SCAN": -0.76, "HSE06": -0.98}}, "electron_barrier_shift_eV": {"r2SCAN": 0.16, "HSE06": 0.19}, "lowest_site_at_the_interface": {"relaxed_in": "r2SCAN", "place": "the first atomic layer of GaN", "sort": "in place of Ga", "height_over_the_boundary_A": -1.2, "neighbours": "3 N at 2.01 to 2.02 Å and 2 Pt at 2.71 to 2.77 Å", "replaces_atom": 154}, "barriers_eV": {"r2SCAN": {"clean": {"for electrons": 1.58, "for holes": 0.77}, "doped": {"for electrons": 1.74, "for holes": 0.61}}, "HSE06": {"clean": {"for electrons": 2.04, "for holes": 1.16}, "doped": {"for electrons": 2.23, "for holes": 0.97}}}, "at_a_lower_density_in_r2SCAN": {"dopant_density_in_1e14_per_cm2": 0.71, "segregation_energy_eV": {"from the interior of GaN": -0.6}, "electron_barrier_shift_eV": 0.08, "neighbours_at_the_interface": "3 N at 2.02 to 2.03 Å and 2 Pt at 2.69 to 2.79 Å"}, "sites": [{"relaxed_in": "r2SCAN", "place": "the interior of GaN", "sort": "in place of Ga", "height_over_the_boundary_A": -14.2, "neighbours": "4 N at 2.00 to 2.02 Å", "replaces_atom": 71, "counts_as_the_interface": false, "energy_eV": {"r2SCAN": 0.76, "HSE06": 0.98}, "raises_the_upper_ends_levels_against_the_lowers_by_eV": {"r2SCAN": -1.25}}, {"relaxed_in": "r2SCAN", "place": "the fifth atomic layer of GaN", "sort": "in place of Ga", "height_over_the_boundary_A": -6.4, "neighbours": "4 N at 2.00 to 2.05 Å", "replaces_atom": 121, "counts_as_the_interface": false, "energy_eV": {"r2SCAN": 0.58}, "raises_the_upper_ends_levels_against_the_lowers_by_eV": {"r2SCAN": -0.87}}, {"relaxed_in": "r2SCAN", "place": "the third atomic layer of GaN", "sort": "in place of Ga", "height_over_the_boundary_A": -3.8, "neighbours": "4 N at 1.99 to 2.11 Å", "replaces_atom": 125, "counts_as_the_interface": true, "energy_eV": {"r2SCAN": 0.33, "HSE06": 0.34}, "electron_barrier_shift_eV": {"r2SCAN": 0.52, "HSE06": 0.62}}, {"relaxed_in": "r2SCAN", "place": "the first atomic layer of GaN", "sort": "in place of Ga", "height_over_the_boundary_A": -1.3, "neighbours": "3 N at 1.98 Å and 1 Pt at 2.60 Å", "replaces_atom": 130, "counts_as_the_interface": true, "energy_eV": {"r2SCAN": 0.11}, "electron_barrier_shift_eV": {"r2SCAN": 0.18}}, {"relaxed_in": "r2SCAN", "place": "the first atomic layer of GaN", "sort": "in place of Ga", "height_over_the_boundary_A": -1.2, "neighbours": "3 N at 1.99 to 2.01 Å and 2 Pt at 2.63 to 3.13 Å", "replaces_atom": 124, "counts_as_the_interface": true, "energy_eV": {"r2SCAN": 0.07}, "electron_barrier_shift_eV": {"r2SCAN": 0.15}}, {"relaxed_in": "r2SCAN", "place": "the first atomic layer of GaN", "sort": "in place of Ga", "height_over_the_boundary_A": -1.2, "neighbours": "3 N at 2.00 to 2.02 Å and 2 Pt at 2.66 to 2.91 Å", "replaces_atom": 160, "counts_as_the_interface": true, "energy_eV": {"r2SCAN": 0.02, "HSE06": 0.02}, "electron_barrier_shift_eV": {"r2SCAN": 0.16, "HSE06": 0.19}}, {"relaxed_in": "r2SCAN", "place": "the first atomic layer of GaN", "sort": "in place of Ga", "height_over_the_boundary_A": -1.2, "neighbours": "3 N at 2.01 to 2.02 Å and 2 Pt at 2.71 to 2.77 Å", "replaces_atom": 154, "counts_as_the_interface": true, "energy_eV": {"r2SCAN": 0.0, "HSE06": 0.0}, "electron_barrier_shift_eV": {"r2SCAN": 0.16, "HSE06": 0.19}}], "change_in_an_electrons_potential_energy": {"about": "In r²SCAN, with the dopant on that lowest site: the median over the other atoms in slices of 4 Å, against the deep atoms of GaN.", "height_over_the_boundary_A": [-25, -22, -18, -14, -10, -6, -2, 2, 6, 10, 14], "eV": [0.0, 0.0, 0.0, 0.0, 0.0, 0.0, -0.02, -0.16, -0.17, -0.16, -0.16]}, "structures": {"about": "Cartesian positions in Å, both relaxed in r²SCAN. The doped one has the lowest site at the interface, and began from PET-MAD's relaxed structure. Atoms count from 1.", "cell": [[-6.3657, 0.0, 0.0], [3.1829, -11.0258, 0.0], [0.0, 0.0, 54.1248]], "boundary_z": 32.68, "held_atoms": [1, 2, 9, 10, 17, 18, 25, 26, 33, 34, 41, 42, 49, 50, 57, 58, 65, 66, 67, 68, 69, 70, 197, 198, 202, 203, 207, 208, 212, 213, 217, 218, 222, 223, 227, 228, 232, 233, 237, 238], "clean": ["Ga -1.649 -8.306 8.101", "N -3.176 -9.184 7.463", "Ga -1.585 -8.269 13.302", "N -1.578 -8.264 10.058", "Ga -3.175 -9.188 10.697", "N -3.175 -9.186 12.650", "N -1.583 -8.268 15.248", "Ga -3.174 -9.186 15.897", "Ga -3.176 -5.510 8.145", "N 1.597 -6.432 7.519", "Ga -3.175 -5.511 13.305", "N -3.175 -5.512 10.062", "Ga 1.591 -6.435 10.714", "N 1.600 -6.430 12.658", "N -3.174 -5.511 15.250", "Ga 1.600 -6.430 15.896", "Ga -4.839 -2.793 8.101", "N 0.007 -3.677 7.460", "Ga -4.768 -2.756 13.302", "N -4.759 -2.751 10.058", "Ga 0.008 -3.673 10.696", "N 0.008 -3.673 12.649", "N -4.766 -2.755 15.248", "Ga 0.009 -3.673 15.897", "Ga 1.663 -8.306 8.101", "N 0.007 -9.188 7.520", "Ga 1.601 -8.269 13.302", "N 1.593 -8.264 10.058", "Ga 0.008 -9.176 10.714", "N 0.008 -9.187 12.657", "N 1.600 -8.268 15.248", "Ga 0.009 -9.186 15.896", "Ga 0.007 -5.437 8.101", "N -1.583 -6.432 7.519", "Ga 0.008 -5.509 13.302", "N 0.008 -5.519 10.058", "Ga -1.575 -6.435 10.714", "N -1.584 -6.430 12.658", "N 0.009 -5.511 15.248", "Ga -1.582 -6.430 15.896", "Ga -1.513 -2.793 8.100", "N -3.176 -3.670 7.521", "Ga -1.582 -2.756 13.302", "N -1.592 -2.751 10.058", "Ga -3.175 -3.664 10.714", "N -3.175 -3.675 12.658", "N -1.582 -2.755 15.248", "Ga -3.174 -3.673 15.896", "Ga -3.176 -0.007 8.143", "N -4.768 -0.919 7.519", "Ga 0.008 -11.024 13.306", "N 0.008 -11.022 10.061", "Ga -4.771 -0.923 10.715", "N -4.765 -0.917 12.658", "N 0.009 -11.024 15.250", "Ga -4.766 -0.917 15.896", "Ga -3.176 -10.942 8.103", "N -1.583 -0.919 7.519", "Ga -3.175 -11.022 13.302", "N -6.358 -0.009 10.060", "Ga -1.580 -0.923 10.715", "N -1.584 -0.917 12.658", "N -3.174 -11.023 15.248", "Ga -1.582 -0.917 15.896", "H 1.614 -6.422 6.500", "H 0.007 -9.207 6.501", "H -1.600 -6.422 6.501", "H -3.176 -3.690 6.503", "H -4.783 -0.908 6.500", "H -1.569 -0.908 6.500", "Ga -1.582 -8.267 18.490", "N -3.174 -9.186 17.842", "Ga -1.581 -8.267 23.675", "N -1.582 -8.267 20.436", "Ga -3.173 -9.186 21.083", "N -3.173 -9.186 23.029", "Ga -3.174 -5.511 18.489", "N 1.601 -6.430 17.842", "Ga -3.173 -5.510 23.675", "N -3.173 -5.510 20.435", "Ga 1.601 -6.429 21.083", "N 1.601 -6.429 23.029", "Ga -4.765 -2.754 18.490", "N 0.009 -3.673 17.842", "Ga -4.764 -2.754 23.676", "N -4.765 -2.754 20.436", "Ga 0.010 -3.673 21.083", "N 0.010 -3.673 23.029", "Ga 1.601 -8.267 18.490", "N 0.009 -9.186 17.842", "Ga 1.601 -8.267 23.677", "N 1.601 -8.267 20.436", "Ga 0.010 -9.186 21.083", "N 0.010 -9.186 23.029", "Ga 0.009 -5.511 18.490", "N -1.582 -6.430 17.842", "Ga 0.010 -5.510 23.677", "N 0.010 -5.510 20.435", "Ga -1.582 -6.429 21.083", "N -1.581 -6.429 23.029", "Ga -1.582 -2.754 18.490", "N -3.174 -3.673 17.842", "Ga -1.581 -2.754 23.677", "N -1.582 -2.754 20.436", "Ga -3.173 -3.673 21.083", "N -3.173 -3.672 23.029", "Ga 0.009 -11.024 18.489", "N -4.765 -0.917 17.842", "Ga 0.010 -11.023 23.676", "N 0.010 -11.023 20.435", "Ga -4.765 -0.916 21.083", "N -4.764 -0.916 23.029", "Ga -3.174 -11.024 18.490", "N -1.582 -0.917 17.842", "Ga -3.173 -11.023 23.677", "N -3.173 -11.023 20.436", "Ga -1.582 -0.916 21.083", "N -1.581 -0.916 23.029", "Ga -1.578 -8.263 28.872", "N -1.581 -8.267 25.621", "Ga -3.171 -9.185 26.271", "N -3.170 -9.183 28.218", "N -1.579 -8.266 30.824", "Ga -3.178 -9.185 31.473", "Ga -3.167 -5.508 28.869", "N -3.173 -5.510 25.620", "Ga 1.603 -6.428 26.270", "N 1.604 -6.426 28.217", "N -3.170 -5.511 30.820", "Ga 1.592 -6.430 31.453", "Ga -4.758 -2.753 28.869", "N -4.764 -2.753 25.622", "Ga 0.011 -3.672 26.271", "N 0.013 -3.671 28.217", "N -4.758 -2.753 30.820", "Ga 0.006 -3.675 31.456", "Ga 1.599 -8.267 28.858", "N 1.602 -8.267 25.624", "Ga 0.009 -9.186 26.270", "N 0.007 -9.187 28.215", "N 1.591 -8.265 30.801", "Ga 0.012 -9.177 31.518", "Ga 0.006 -5.512 28.859", "N 0.010 -5.510 25.623", "Ga -1.582 -6.430 26.268", "N -1.583 -6.431 28.213", "N 0.000 -5.513 30.800", "Ga -1.574 -6.417 31.553", "Ga -1.584 -2.756 28.863", "N -1.581 -2.754 25.623", "Ga -3.173 -3.673 26.269", "N -3.172 -3.674 28.214", "N -1.585 -2.761 30.807", "Ga -3.156 -3.676 31.552", "Ga 0.010 -11.022 28.869", "N 0.010 -11.023 25.622", "Ga -4.763 -0.917 26.271", "N -4.762 -0.917 28.217", "N -3.171 -0.002 30.818", "Ga -4.757 -0.920 31.513", "Ga -3.171 -11.023 28.862", "N -3.172 -11.023 25.624", "Ga -1.581 -0.916 26.271", "N -1.581 -0.916 28.217", "N -3.174 -11.019 30.809", "Ga -1.581 -0.917 31.478", "Pt -5.027 -0.096 33.865", "Pt -3.083 -0.698 35.826", "Pt -1.148 -1.300 37.790", "Pt 0.633 -9.864 33.857", "Pt 2.572 -10.491 35.839", "Pt -5.024 -0.087 37.796", "Pt -3.259 -8.671 33.889", "Pt -1.310 -9.264 35.825", "Pt 0.619 -9.868 37.797", "Pt -3.611 -2.535 33.824", "Pt -1.676 -3.153 35.820", "Pt 0.269 -3.755 37.783", "Pt -5.552 -1.917 35.837", "Pt -3.612 -2.536 37.802", "Pt -2.194 -4.971 33.781", "Pt -0.267 -5.597 35.822", "Pt 1.691 -6.206 37.783", "Pt 0.285 -3.756 33.900", "Pt -4.130 -4.365 35.827", "Pt -2.202 -4.977 37.805", "Pt -0.780 -7.414 33.814", "Pt 1.151 -8.040 35.834", "Pt -3.257 -8.658 37.789", "Pt 1.698 -6.214 33.901", "Pt -2.718 -6.809 35.821", "Pt -0.793 -7.417 37.802", "Pt -1.132 -1.297 33.884", "Pt -5.579 -1.917 39.753", "Pt -3.666 -2.515 41.731", "Pt -1.760 -3.114 43.702", "Pt 0.139 -3.714 45.656", "Pt -4.325 -4.312 47.625", "Pt -3.101 -0.685 39.761", "Pt -1.191 -1.286 41.730", "Pt -5.650 -1.890 43.699", "Pt -3.751 -2.489 45.656", "Pt -1.849 -3.087 47.625", "Pt 2.557 -10.487 39.753", "Pt -5.079 -0.067 41.729", "Pt -3.175 -0.665 43.702", "Pt -1.275 -1.264 45.656", "Pt -5.739 -1.862 47.625", "Pt -4.165 -4.368 39.757", "Pt -2.252 -4.964 41.733", "Pt -0.346 -5.565 43.701", "Pt 1.554 -6.164 45.656", "Pt -2.910 -6.763 47.625", "Pt -1.687 -3.132 39.764", "Pt 0.224 -3.738 41.731", "Pt -4.236 -4.341 43.700", "Pt -2.336 -4.939 45.656", "Pt -0.435 -5.538 47.625", "Pt -2.748 -6.815 39.761", "Pt -0.837 -7.413 41.732", "Pt 1.069 -8.016 43.700", "Pt -3.397 -8.615 45.656", "Pt -1.496 -9.213 47.625", "Pt -0.271 -5.580 39.762", "Pt 1.640 -6.192 41.731", "Pt -2.821 -6.793 43.701", "Pt -0.922 -7.389 45.656", "Pt 0.980 -7.988 47.625", "Pt -1.333 -9.262 39.760", "Pt 0.578 -9.862 41.730", "Pt 2.484 -10.466 43.699", "Pt -5.166 -0.039 45.656", "Pt -3.264 -0.637 47.625", "Pt 1.143 -8.031 39.757", "Pt -3.310 -8.644 41.729", "Pt -1.406 -9.242 43.702", "Pt 0.493 -9.840 45.656", "Pt 2.395 -10.438 47.625"], "doped": ["Ga -1.649 -8.306 8.096", "N -3.176 -9.184 7.458", "Ga -1.585 -8.274 13.300", "N -1.578 -8.267 10.054", "Ga -3.176 -9.190 10.694", "N -3.175 -9.191 12.647", "N -1.584 -8.275 15.247", "Ga -3.175 -9.194 15.896", "Ga -3.176 -5.510 8.140", "N 1.597 -6.432 7.514", "Ga -3.175 -5.517 13.303", "N -3.176 -5.514 10.058", "Ga 1.590 -6.438 10.711", "N 1.600 -6.435 12.655", "N -3.175 -5.518 15.249", "Ga 1.599 -6.437 15.895", "Ga -4.839 -2.793 8.095", "N 0.007 -3.677 7.455", "Ga -4.768 -2.761 13.300", "N -4.759 -2.754 10.054", "Ga 0.007 -3.676 10.693", "N 0.008 -3.678 12.646", "N -4.766 -2.762 15.247", "Ga 0.008 -3.681 15.896", "Ga 1.663 -8.306 8.095", "N 0.007 -9.188 7.515", "Ga 1.601 -8.274 13.300", "N 1.593 -8.267 10.054", "Ga 0.007 -9.179 10.710", "N 0.008 -9.192 12.655", "N 1.600 -8.275 15.247", "Ga 0.008 -9.193 15.895", "Ga 0.007 -5.437 8.095", "N -1.583 -6.432 7.514", "Ga 0.008 -5.514 13.300", "N 0.007 -5.521 10.054", "Ga -1.576 -6.438 10.711", "N -1.584 -6.434 12.655", "N 0.008 -5.518 15.247", "Ga -1.583 -6.437 15.895", "Ga -1.513 -2.793 8.095", "N -3.176 -3.670 7.516", "Ga -1.582 -2.761 13.300", "N -1.592 -2.754 10.054", "Ga -3.176 -3.667 10.711", "N -3.175 -3.680 12.655", "N -1.583 -2.762 15.247", "Ga -3.175 -3.680 15.895", "Ga -3.176 -0.007 8.138", "N -4.768 -0.919 7.513", "Ga 0.008 -11.029 13.304", "N 0.007 -11.024 10.056", "Ga -4.771 -0.925 10.711", "N -4.765 -0.922 12.655", "N 0.008 -11.031 15.249", "Ga -4.767 -0.924 15.895", "Ga -3.176 -10.942 8.098", "N -1.583 -0.919 7.513", "Ga -3.175 -11.027 13.300", "N -6.358 -0.012 10.055", "Ga -1.580 -0.925 10.711", "N -1.585 -0.922 12.655", "N -3.175 -11.031 15.247", "Ga -1.583 -0.924 15.895", "H 1.614 -6.422 6.495", "H 0.007 -9.206 6.496", "H -1.600 -6.422 6.495", "H -3.176 -3.690 6.498", "H -4.783 -0.908 6.495", "H -1.569 -0.908 6.495", "Ga -1.582 -8.276 18.490", "N -3.174 -9.195 17.842", "Ga -1.581 -8.278 23.675", "N -1.582 -8.277 20.436", "Ga -3.173 -9.196 21.083", "N -3.173 -9.198 23.029", "Ga -3.174 -5.520 18.489", "N 1.600 -6.439 17.841", "Ga -3.172 -5.521 23.678", "N -3.173 -5.521 20.435", "Ga 1.602 -6.440 21.084", "N 1.602 -6.441 23.030", "Ga -4.765 -2.764 18.490", "N 0.009 -3.682 17.842", "Ga -4.763 -2.766 23.679", "N -4.764 -2.765 20.436", "Ga 0.010 -3.683 21.084", "N 0.011 -3.684 23.030", "Ga 1.600 -8.276 18.490", "N 0.009 -9.195 17.842", "Ga 1.602 -8.278 23.677", "N 1.601 -8.277 20.436", "Ga 0.010 -9.196 21.083", "N 0.011 -9.197 23.029", "Ga 0.009 -5.520 18.490", "N -1.582 -6.439 17.841", "Ga 0.011 -5.522 23.678", "N 0.010 -5.521 20.436", "Ga -1.581 -6.440 21.084", "N -1.581 -6.440 23.030", "Ga -1.582 -2.764 18.490", "N -3.174 -3.682 17.842", "Ga -1.581 -2.767 23.680", "N -1.581 -2.765 20.436", "Ga -3.173 -3.684 21.084", "N -3.172 -3.684 23.029", "Ga 0.009 -11.033 18.489", "N -4.766 -0.926 17.842", "Ga 0.010 -11.036 23.677", "N 0.010 -11.034 20.436", "Ga -4.764 -0.927 21.084", "N -4.764 -0.929 23.029", "Ga -3.174 -11.033 18.490", "N -1.582 -0.926 17.842", "Ga -3.172 -11.035 23.677", "N -3.173 -11.034 20.436", "Ga -1.581 -0.928 21.084", "N -1.581 -0.929 23.030", "Ga -1.577 -8.278 28.866", "N -1.580 -8.279 25.621", "Ga -3.170 -9.198 26.269", "N -3.170 -9.196 28.218", "N -1.572 -8.300 30.822", "Ga -3.180 -9.192 31.466", "Ga -3.163 -5.527 28.885", "N -3.171 -5.522 25.624", "Ga 1.605 -6.440 26.272", "N 1.605 -6.442 28.218", "N -3.164 -5.604 30.821", "Ga 1.597 -6.448 31.440", "Ga -4.758 -2.766 28.889", "N -4.761 -2.767 25.624", "Ga 0.014 -3.684 26.274", "N 0.016 -3.686 28.218", "N -4.802 -2.737 30.829", "Ga -0.002 -3.678 31.428", "Ga 1.599 -8.281 28.855", "N 1.603 -8.279 25.624", "Ga 0.011 -9.199 26.267", "N 0.009 -9.202 28.214", "N 1.580 -8.289 30.805", "Ga 0.009 -9.213 31.490", "Ga 0.009 -5.524 28.856", "N 0.013 -5.523 25.623", "Ga -1.580 -6.442 26.269", "N -1.578 -6.446 28.213", "N 0.001 -5.529 30.806", "Ga -1.576 -6.445 31.517", "Ga -1.580 -2.769 28.876", "N -1.580 -2.768 25.626", "Ga -3.172 -3.687 26.281", "N -3.172 -3.690 28.227", "N -1.555 -2.752 30.803", "Zn -3.173 -3.706 31.507", "Ga 0.009 -11.040 28.861", "N 0.011 -11.036 25.622", "Ga -4.763 -0.931 26.271", "N -4.764 -0.930 28.217", "N -3.178 -0.026 30.815", "Ga -4.771 -0.936 31.493", "Ga -3.171 -11.036 28.860", "N -3.171 -11.036 25.624", "Ga -1.580 -0.930 26.271", "N -1.581 -0.928 28.215", "N -3.183 -11.013 30.813", "Ga -1.582 -0.947 31.442", "Pt -5.132 -0.056 33.845", "Pt -3.190 -0.656 35.831", "Pt -1.233 -1.271 37.786", "Pt 0.529 -9.825 33.868", "Pt 2.477 -10.455 35.834", "Pt -5.114 -0.052 37.804", "Pt -3.359 -8.633 33.884", "Pt -1.412 -9.228 35.822", "Pt 0.533 -9.842 37.789", "Pt -3.724 -2.476 33.856", "Pt -1.778 -3.118 35.823", "Pt 0.184 -3.726 37.784", "Pt -5.659 -1.873 35.839", "Pt -3.701 -2.502 37.804", "Pt -2.294 -4.938 33.822", "Pt -0.361 -5.566 35.829", "Pt 1.605 -6.176 37.782", "Pt 0.178 -3.720 33.907", "Pt -4.232 -4.324 35.829", "Pt -2.290 -4.946 37.807", "Pt -0.882 -7.370 33.818", "Pt 1.053 -8.006 35.832", "Pt -3.342 -8.627 37.787", "Pt 1.594 -6.174 33.904", "Pt -2.815 -6.778 35.825", "Pt -0.878 -7.390 37.806", "Pt -1.238 -1.260 33.891", "Pt -5.643 -1.894 39.757", "Pt -3.701 -2.501 41.733", "Pt -1.772 -3.110 43.703", "Pt 0.139 -3.714 45.656", "Pt -4.325 -4.312 47.625", "Pt -3.162 -0.662 39.761", "Pt -1.225 -1.273 41.730", "Pt -5.664 -1.885 43.700", "Pt -3.751 -2.489 45.656", "Pt -1.849 -3.087 47.625", "Pt 2.493 -10.462 39.752", "Pt -5.114 -0.053 41.730", "Pt -3.187 -0.660 43.703", "Pt -1.275 -1.264 45.656", "Pt -5.739 -1.862 47.625", "Pt -4.229 -4.345 39.759", "Pt -2.288 -4.951 41.735", "Pt -0.358 -5.560 43.701", "Pt 1.554 -6.164 45.656", "Pt -2.910 -6.763 47.625", "Pt -1.750 -3.110 39.763", "Pt 0.189 -3.726 41.732", "Pt -4.249 -4.335 43.703", "Pt -2.336 -4.939 45.656", "Pt -0.435 -5.538 47.625", "Pt -2.816 -6.792 39.762", "Pt -0.873 -7.400 41.732", "Pt 1.055 -8.011 43.701", "Pt -3.397 -8.615 45.656", "Pt -1.496 -9.213 47.625", "Pt -0.335 -5.559 39.762", "Pt 1.603 -6.179 41.732", "Pt -2.835 -6.786 43.703", "Pt -0.922 -7.389 45.656", "Pt 0.980 -7.988 47.625", "Pt -1.397 -9.238 39.764", "Pt 0.543 -9.850 41.731", "Pt 2.471 -10.461 43.700", "Pt -5.166 -0.039 45.656", "Pt -3.264 -0.637 47.625", "Pt 1.079 -8.014 39.754", "Pt -3.347 -8.629 41.732", "Pt -1.419 -9.236 43.702", "Pt 0.493 -9.840 45.656", "Pt 2.395 -10.438 47.625"]}, "notes_on_the_results": {"warnings": ["The clean cell has a built-in field, so its band edges are followed to the boundary, and in r²SCAN its barriers change by 0.03 eV for each Å by which that is placed differently.", "In r²SCAN a site about halfway to the interior of GaN differs from the like site there by −0.18 eV, so that reference depends on its depth or its neighbours.", "In r²SCAN the segregation energy from GaN changes by +0.16 eV at the lower density, so the main value isn't a lone dopant's."]}, "run_times": ["r²SCAN relaxation in our DFT code, 20 runs (238 atoms): 792 to 1,892 s each on 16 vCPUs (AMD EPYC, Intel Xeon).", "search of the dopant's sites with the learned potential PET-MAD (238 atoms): 557 s on 16 vCPUs (AMD EPYC).", "r²SCAN single point in our DFT code, 11 runs (238 atoms): 692 to 2,615 s each on 32 vCPUs (AMD EPYC).", "r²SCAN relaxation in our DFT code, 4 runs (238 to 476 atoms): 587 to 3,156 s each on 32 vCPUs (AMD EPYC).", "run in our DFT code that needed a larger machine, 2 runs (238 atoms): 559 to 1,562 s each on 60 vCPUs (Intel Xeon).", "r²SCAN single point in our DFT code, 4 runs (238 to 476 atoms): 1,296 to 4,702 s each on 60 vCPUs (Intel Xeon).", "HSE06 single point in our DFT code, 8 runs (238 atoms): 488 to 661 s each on 32 vCPUs (AMD EPYC).", "r²SCAN single point in our DFT code, 10 runs (238 atoms): 238 to 376 s each on 16 vCPUs (AMD EPYC).", "run in our DFT code that needed a larger machine, 2 runs (238 atoms): 551 to 602 s each on 32 vCPUs (AMD EPYC).", "HSE06 single point in our DFT code, 2 runs (238 atoms): 385 to 611 s each on 60 vCPUs (AMD EPYC, Intel Xeon).", "r²SCAN band edges of a bulk crystal in our DFT code, 2 runs (4 atoms): 7 to 9 s each on 16 vCPUs (AMD EPYC).", "HSE06 band edges of a bulk crystal in our DFT code (4 atoms): 11 s on 16 vCPUs (AMD EPYC)."]}